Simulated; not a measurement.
{"formula": "Ti3GaC2", "space_group": "P6_3/mmc", "property": "optical response and colour of a metal", "method": {"name": "r²SCAN", "program": "dft", "known_error": "In our tests on 21 metals, its reflectance near 633 nm missed the measured one by 4 percentage points in the median, but by 19 to 28 in copper, TiN and AuAl₂, and in an earlier test by 38 in VN."}, "notes": ["The spectrum is that of independent particles, without local fields or spin–orbit coupling. The free electrons' damping isn't calculated, but taken as 0.1 eV. The transitions between bands are smeared by 0.1 eV, and their lifetimes, which would smooth peaks and dips, are left out.", "A reflectance is a flat surface's at normal incidence, and the colour is that of its mirror reflection in daylight. They and ε are means over polarisations. The film is free-standing and has that mean ε, and the sunlight is AM1.5G. The sphere is far smaller than the wavelength, and a value for a range is a mean over photon energy.", "The lowest plasmon is taken as the first energy at which ε₁ rises through zero with an ε₂ under 2, or under 5 if that zero is sharp. The strongest peak of energy loss can lie far higher. Over 8 eV ε₁ often grazes zero, so the plasmon can be many eV wide, and another zero could have counted. Its energy hasn't been tested against measurement."], "structure": {"cell": {"a": 3.078, "c": 18.247}, "sites": [["Ti", "2a", 0, 0, 0], ["Ti", "4f", "1/3", "2/3", 0.1296], ["Ga", "2b", 0, 0, 0.25], ["C", "4f", "1/3", "2/3", 0.5709]], "relaxed_in": "r²SCAN", "starting_structure": "a calculated one from the Materials Cloud three-dimensional crystals database, as copied in the data set Massive Atomic Diversity"}, "values": {"unscreened_plasma_energy_of_free_electrons_eV": 3.58, "least_unscreened_plasma_energy_over_polarisations_eV": 1.79, "polarisation_of_plasmon_and_onset": "across c", "lowest_plasmon_eV": 16.61, "interband_onset_eV": null, "reflectance_percent": {"450 nm": 49, "550 nm": 50, "633 nm": 49, "650 nm": 50}, "permittivity_at_633_nm": {"ε1": 6.9, "ε2": 20}, "interband_ε2": {"0.5 eV": 43, "0.75 eV": 26, "1 eV": 21, "1.25 eV": 21, "1.5 eV": 19, "2 eV": 20, "3 eV": 15, "5 eV": 13}, "colour_CIELAB": {"L*": 76, "a*": 1, "b*": 1, "C*": 1}, "sunlight_absorbed_by_an_opaque_piece_percent": 48, "daylight_through_a_10_nm_film_percent": 23, "width_of_hyperbolic_range_eV": 0.0, "absorption_of_a_small_sphere_in_water_um2_per_um3": {"400 to 700 nm": 13, "700 to 1350 nm": 5.5}, "mean_interband_ε2_from_800_to_2500_nm": 25}, "ground_state": {"method": "r²SCAN", "program": "dft", "energy_above_hull_meV_per_atom": 0, "magnetic_order": "none"}, "notes_on_the_results": {"notes": ["The free electrons' plasma energy is 3.58 eV (4.2 across c and 1.8 along c). The plasmon is given for light polarised across c, where the crystal conducts best. That polarisation's ε₁ first rises through zero at 1.04 eV, but with an ε₂ of 23 that is too damped to count as a plasmon. The lowest zero that is sharp, or has little loss, is the plasmon at 16.61 eV.", "Up to 8 eV, the mean ε₂ of the transitions between bands has a local peak of 14 at 4.3 eV. For light polarised across c, the ε₂ of the transitions between bands is already over 1 at 0.3 eV, the lowest energy that is looked at, so no onset is given. A clear window, in which it stays under 1 just above the plasmon, is looked for only where the plasmon lies under 5 eV.", "At 633 nm, depending on the polarisation, it reflects 48% across c and 53% along c, a contrast of 5 points.", "The absorption of a small sphere of it in water has no strong, clear peak between 0.5 and 5 eV, but rises to 40 μm² per μm³ by 5 eV. The sphere's plasmon needs ε₁ near −3.5 and a small ε₂.", "From 0.3 eV, the lowest energy that is looked at, to 1.03 eV, ε₁ is negative for one polarisation and positive for another, and that is the widest of several such stretches. But to count as hyperbolic it has to be larger in size than ε₂ in both, and no such range is 0.05 eV wide. Within that stretch it comes nearest at 0.59 eV, where ε is −37 + 49i across c and 21 + 32i along c."]}, "run_times": {"this_property": ["r²SCAN single point with independent-particle optics (12 atoms, 588 k-points, 78 empty bands): 25 min on 4 vCPUs (AMD EPYC)."]}}